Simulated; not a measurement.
{"formula": "Cm4O3Br4", "space_group": "Pmm2", "property": "refractive index and optical absorption", "method": {"name": "r²SCAN+rVV10 by independent particles, moved to HSE06's gap, without excitons, local fields, phonons or spin–orbit coupling", "program": "dft", "known_error": "We have no test on magnets, and in our tests on 54 other crystals with direct gaps over 1.2 eV, it missed the refractive index measured below the gap by 3% on average."}, "notes": ["In a magnet one shift for all transitions is crude, and those within an ion's own shell, which colour many such crystals, are missing. Local fields would lower the index and the absorption most for light polarised perpendicular to its layers. In our tests on four layered semiconductors, that index less the one within the layers was 0.2 to 0.6 too high, so a large birefringence may be half the real one, and a small one many times too small or of the wrong sign. If p, d or f levels of Cm form a band edge, spin–orbit coupling mixes them, which can brighten a weak or forbidden transition, though not one that parity forbids, and can shrink the spread between polarisations. r²SCAN+rVV10 misplaces the f levels of Cm, so the transitions from or to them are unreliable.", "The onsets share the error of HSE06's gap. We have no test on such magnets, and in our tests on four magnetic dioxides of actinides HSE06 missed the measured gap by 0.3 eV on average.", "Coordinates of k are in the reciprocal axes of the conventional cell.", "The remaining notes are on the crystal's structure and ground state.", "Nearly all the compounds of Cm from which the hull is built are copies of like elements' compounds, so a missing competing phase is likelier than usual.", "r²SCAN+rVV10 can choose the wrong magnetic order, or give one to a crystal that really has none."], "caution": "The crystal's structure or ground state is in some doubt; see the notes after the results.", "structure": {"cell": {"a": 3.888, "b": 7.791, "c": 8.07}, "sites": [["Cm", "1a", 0, 0, 0], ["Cm", "1b", 0, 0.5, 0.0092], ["Cm", "2h", 0.5, 0.2523, 0.6988], ["O", "1c", 0.5, 0, 0.8502], ["O", "2g", 0, 0.2591, 0.8517], ["Br", "1a", 0, 0, 0.508], ["Br", "1b", 0, 0.5, 0.507], ["Br", "2h", 0.5, 0.2468, 0.1967]], "relaxed_in": "r²SCAN+rVV10", "starting_structure": "a guess, made by putting other elements into another crystal's structure, with its cell estimated from like compounds, by learned potentials and a fit to DFT's volumes"}, "values": {"refractive_index_at_long_wavelengths": 2.38, "electronic_permittivity": 5.69, "refractive_index_at_589_nm": 2.85, "refractive_index_at_589_nm_by_polarisation": {"along a": 2.83, "along b": 3.11, "along c": 2.59}, "birefringence_at_long_wavelengths": 0.194, "birefringence_at_589_nm": 0.512, "abbe_number": null, "onset_of_direct_absorption_at_1_per_μm_eV": 1.75, "onset_above_band_gap_eV": 0.57, "onset_of_direct_absorption_at_10_per_μm_eV": 2.13, "direct_absorption_at_589_nm_per_μm": 8.3, "efficiency_of_an_ideal_solar_cell_0.5_μm_thick_by_direct_absorption_percent": 16.7}, "ground_state": {"method": "r²SCAN+rVV10", "program": "dft", "energy_above_hull_meV_per_atom": 13, "magnetic_order": "ferrimagnetic"}, "notes_on_the_results": {"notes": ["Every transition is moved up by 0.71 eV, which makes the least direct gap 1.68 eV, as in HSE06. The band gap in HSE06 is 1.18 eV, and without phonons nothing is absorbed between the two.", "The transition across r²SCAN+rVV10's least direct gap, at the zone-boundary point k = (0.5, 0, 0), is forbidden or nearly so: its Kane energy 2|p|²/m is under 0.01 eV. No transition at that point up to 3.0 eV higher has a mean Kane energy of 1 eV.", "Some polarisation reaches 1 per μm at 1.70 eV, and at 1.99 eV all of them do, a spread of 0.29 eV. By axis, it is first reached at 1.70 eV along a, 1.80 eV along b and 1.99 eV along c.", "Up to 9 eV, the mean ε₂, smoothed by 0.1 eV, has 5 peaks, of which the lowest in energy and the most prominent are 3.3 at 2.3 eV, 1.9 at 3.3 eV, 3.9 at 5.3 eV and 5.1 at 6.6 eV.", "Light of 589 nm lies above the direct gap, so the index there is the real part of a complex one, which we haven't tested and which can change fast with the wavelength. The mean index doesn't rise from 656 nm to 486, where it is 2.73 and 2.28, so it has no Abbe number.", "Sunlight (AM1.5G) offers 40.9 mA/cm² above the band gap of 1.18 eV, of which a film 500 nm thick on a mirror, with no reflection at its front, absorbs 20.9 by direct transitions. With only the radiative loss of a perfect absorber with that gap, a film's efficiency would be 16.7%. With so indirect a gap a real film also absorbs with a phonon's help, as silicon does, and could be far more efficient.", "The remaining notes are on the crystal's structure and ground state.", "Its opposed Cm moments are equal, as in an antiferromagnet, and it counts as ferrimagnetic only because no symmetry relates their sites.", "At its size, the gap in r²SCAN+rVV10 is typically 20 to 40% too narrow, by our tests, and can be under half the real one."]}, "run_times": {"this_property": ["HSE06 single point with band energies (11 atoms, 32 k-points, bands at 2 k-points, spin-polarised): 2.7 min on 16 vCPUs (Intel Xeon).", "PBEsol+U single point (11 atoms, 12 k-points, spin-polarised): 22 s on 4 vCPUs (Intel Xeon).", "HSE06 single point (11 atoms, 32 k-points, spin-polarised): 2.5 min on 16 vCPUs (Intel Xeon).", "r²SCAN+rVV10 single point with independent-particle optics, 2 runs (11 atoms, 192 k-points, spin-polarised): 38 s (1 k-point for the optics, 65 empty bands) and 3.9 min (95 empty bands, k·p interpolation between the k-points) on 16 vCPUs (AMD EPYC).", "Together these used 2.6 vCPU-hours."]}}